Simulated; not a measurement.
{"formula": "BaSb", "space_group": "P-62m", "property": "piezoelectric response", "method": {"name": "r²SCAN+rVV10, from the Berry phases and stresses of strained cells, the Born charges and the vibrations at Γ, at 0 K, with the response to a field in r²SCAN", "program": "dft", "known_error": "In our tests of r²SCAN on three crystals like wurtzite, d₃₃ was 2 to 20% from the measured one, and a soft crystal's coefficients, or those whose electrons' and atoms' parts largely cancel, can be much further off."}, "notes": ["The coefficients are the independent ones of one domain, in Voigt's notation, with x along a and y in the plane of a and b. e is for a held strain, and d for a free crystal. Both change sign in the inverted crystal.", "The values leave out spin–orbit coupling.", "The remaining notes are on the crystal's structure and ground state.", "With spin–orbit coupling a gap in r²SCAN+rVV10 is usually too narrow, so it needn't be nearer the real one than the gap without."], "caution": "Some of these results are doubtful; see the notes after them.", "values": {"largest_longitudinal_e_C_per_m2": 0.04, "largest_longitudinal_d_pC_per_N": 1.5, "largest_shear_d_pC_per_N": 3.0, "size_of_hydrostatic_d_pC_per_N": 0.0, "largest_longitudinal_g_mV_m_per_N": 17.0, "largest_thickness_coupling_k2_percent": 0.0, "largest_shear_thickness_coupling_k2_percent": 0.1, "largest_clamped_film_e31f_C_per_m2": 0.05, "largest_harvesting_figure_GPa": 0.03, "e_C_per_m2": {"e11": -0.04}, "d_pC_per_N": {"d11": -1.5}, "elastic_constants_GPa": {"C11": 50.3, "C12": 26.6, "C13": 21.5, "C33": 44.1, "C44": 21.1}}, "structure": {"cell": {"a": 9.282, "c": 6.895}, "sites": [["Ba", "3f", 0.3137, 0, 0], ["Ba", "3g", 0.6482, 0, 0.5], ["Sb", "2e", 0, 0, 0.2925], ["Sb", "4h", "1/3", "2/3", 0.2125]], "relaxed_in": "r²SCAN+rVV10", "starting_structure": "a calculated one from the Open Quantum Materials Database"}, "ground_state": {"method": "r²SCAN+rVV10", "program": "dft", "energy_above_hull_meV_per_atom": 2, "magnetic_order": "none"}, "notes_on_the_results": {"notes": ["The longitudinal e is largest in size along a, at −0.04 C/m². Of that, 0.00 comes from the electrons with the atoms held, and −0.04 from the atoms' shifts.", "A plate's most nearly longitudinal thickness vibration has a coupling k² of under 0.1%, however the plate is cut. A shear thickness vibration's k² is up to 0.1%, with the normal along the lattice's [1 −1 0]. Its motion is along (x, y, z) = (0.50, 0.87, 0.00), with an e of 0.04 C/m² in size and a stiffness at zero field of 11.9 GPa. The static permittivity along that normal is 9.9.", "In a film that its substrate holds in the plane, the transverse coefficient e₃₁,f, which is the charge on its faces for a stretch in the plane, is up to 0.05 C/m² in size, with the film's normal along a. With that normal, e₃₁,f is +0.05 C/m² for a stretch along (x, y, z) = (0.00, 1.00, 0.00), against +0.02 for one across that. Of the +0.05, −0.01 comes from the electrons with the atoms held, and +0.06 from the atoms' shifts, to which the vibration at 116 cm⁻¹ (52% Ba and 48% Sb, by kinetic energy) gives +0.21. The harvesting figure e₃₁,f²/ε is under 0.1 GPa.", "In size, the largest longitudinal d is 1.5 pC/N, along a. The largest voltage coefficient g of a plate with electrodes on its faces, which is d over the free crystal's permittivity, both along its normal, is 17.0 mV m/N, along a. The largest shear coefficient of any cut is 3.0 pC/N in size, with the field along the lattice's [1 −1 0], and the shear in a plane that contains the field. The crystal isn't polar, so an equal pressure on all sides gives no polarisation.", "No total e here reaches 0.1 C/m², and two programs' values can differ by 0.02 C/m², so e and the figures that follow from it are rough.", "The remaining notes are on the crystal's structure and ground state.", "In r²SCAN+rVV10, a gap as narrow as this crystal's is often half the real one, or less."]}, "run_times": {"this_property": ["r²SCAN+rVV10 finite-difference Γ-point phonons with their ground state (12 atoms, 80 k-points): 84 s on 16 vCPUs (AMD EPYC).", "r²SCAN DFPT permittivity and Born charges with their ground state (12 atoms, 80 k-points, 112-point k-mesh for the density and further k-points of its own for the field's response): 2.2 min on 16 vCPUs (AMD EPYC).", "r²SCAN+rVV10 single point with Berry-phase polarisation, 3 runs (12 atoms, 175 k-points): 32 to 36 s each on 4 vCPUs (AMD EPYC), summing to 1.7 min.", "r²SCAN+rVV10 single point with Berry-phase polarisation, 2 runs (12 atoms, 175 k-points): 28 to 30 s each on 16 vCPUs (AMD EPYC).", "Together these used 80 vCPU-minutes."]}}